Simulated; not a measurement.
{"formula": "ZnP2O6", "space_group": "C2/c", "property": "electric field gradients and quadrupole couplings", "method": {"name": "r²SCAN", "program": "dft", "known_error": "In our tests on 74 crystals, 83 quadrupole couplings of various elements lay typically 10% from the measured ones, and within 25% four times in five, though small ones can be far off."}, "notes": ["The gradients are for atoms at rest. Vzz is the tensor's principal value of largest size. A coupling is the size of eQVzz/h, for the isotope's tabulated quadrupole moment Q (Stone, IAEA, INDC(NDS)-0833, 2021). A site's number counts its element's sites in the structure's order.", "The remaining notes are on the crystal's structure and ground state.", "The gap in r²SCAN is typically 20 to 30% too narrow, by our tests."], "structure": {"cell": {"a": 9.752, "b": 8.875, "c": 4.982, "beta": 108.43}, "sites": [["Zn", "4e", 0, 0.1171, 0.25], ["P", "8f", 0.2132, 0.4102, 0.2412], ["O", "8f", 0.125, 0.0733, 0.6577], ["O", "8f", 0.148, 0.494, 0.4585], ["O", "8f", 0.1496, 0.2571, 0.1912]], "relaxed_in": "r²SCAN", "starting_structure": "a measured one from the Crystallography Open Database"}, "values": {"sites": {"Zn": {"Vzz_1e21_V_per_m2": -2.47, "asymmetry": 0.03, "Vzz_axis": "at 64° to its shortest bond (to O)", "isotope": "67Zn", "quadrupole_coupling_size_MHz": 7.29, "highest_NQR_line_MHz": 2.19}, "P": {"Vzz_1e21_V_per_m2": -7.42, "asymmetry": 0.3}, "O1": {"Vzz_1e21_V_per_m2": 9.24, "asymmetry": 0.5, "isotope": "17O", "quadrupole_coupling_size_MHz": 5.72, "highest_NQR_line_MHz": 1.64}, "O2": {"Vzz_1e21_V_per_m2": 14.4, "asymmetry": 0.31, "isotope": "17O", "quadrupole_coupling_size_MHz": 8.88, "highest_NQR_line_MHz": 2.62}, "O3": {"Vzz_1e21_V_per_m2": 9.92, "asymmetry": 0.17, "isotope": "17O", "quadrupole_coupling_size_MHz": 6.14, "highest_NQR_line_MHz": 1.83}}}, "ground_state": {"method": "r²SCAN", "program": "dft", "energy_above_hull_meV_per_atom": 0, "magnetic_order": "none"}, "run_times": {"this_property": ["r²SCAN single point with electric field gradients (18 atoms, 196 k-points): 4 s on 16 vCPUs (AMD EPYC)."]}}